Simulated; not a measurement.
{"formula": "NaNdTiO4", "space_group": "P4/nmm", "property": "point defect", "of": {"defect": "Mg on Na's site"}, "method": {"name": "r²SCAN supercell at one k-point, searched from several starting structures in PBEsol, corrected for its size, and set against HSE06's band edges", "program": "VASP 6.6.1, with our DFT code for the band edges and the permittivity, and pydefect 0.10.1 for the correction"}, "notes": ["Charges from +1 to −1 were calculated, in a supercell of 112 atoms whose images lie 10.5 Å apart. There, at one mean-value k-point, away from Γ, VASP relaxed ten defect structures with PBEsol, and then, with r²SCAN, the best at each charge that the defect held. A relaxation stops, often at its first step in the second functional, once it is predicted to gain under 4 meV more in the first or 8 meV in the second, and that gain is counted. One that runs out of steps may have up to 50 meV left. The size correction (after Kumagai and Oba) uses a static permittivity of 11 to 29 by axis.", "Aligned by the mean electrostatic potential, HSE06's valence-band top lies 0.73 eV below r²SCAN's, and its conduction-band bottom 0.53 eV above r²SCAN's, whose gap is 3.03 eV with the supercell's settings. The 4f electrons of Nd are held in the core, so any band edge, level or trapping that they would bring is left out. Unless it is said below, a deep level stays put while those edges move, so its depth changes by that edge's shift.", "Only the nearest neighbours are listed, so longer bonds may be left out. In such a compound of Ti, HSE06's gap may be too wide as well as too narrow, and the levels' depths err with it. The edges' error also passes into the formation energies of charged states, and of those with a shallow or localised carrier.", "The remaining notes are on the crystal's structure and ground state.", "Nd is calculated as trivalent, with its 4f electrons held in the core, so their moment and levels are left out. Its PAW file is pslibrary's, regenerated with an added f projector that was set by agreement with VASP.", "The gap in r²SCAN is usually too narrow, but the 4f levels that are left out, above all Pr's and Tb's, can really lie inside a wide gap, and make the real one narrower still."], "caution": "Some of these results are doubtful; see the notes after them.", "values": {"host_band_gap_eV": 4.28, "stable_charges": [1, 0], "further_charges_may_be_stable": true, "transition_levels": [{"charges": "+1/0", "above_valence_band_eV": null, "below_conduction_band_eV": null}], "formation_energy_with_fermi_level_at_valence_band_top_eV": {"+1": -2.74, "0": null}, "formation_energy_with_fermi_level_in_mid_gap_eV": -0.6, "growth_for_these_energies": {"favours_the_defect": "most", "chemical_potentials_from_elements_at_0_K_eV": {"Mg": -0.76, "Na": 0.0}, "in_equilibrium_with": ["solid MgO from the Materials Project", "solid NdTiO₃ from the Materials Project"]}}, "structure": {"origin_choice": 2, "cell": {"a": 3.722, "c": 13.024}, "sites": [["Na", "2c", 0.25, 0.25, 0.0825], ["Nd", "2c", 0.25, 0.25, 0.3912], ["Ti", "2c", 0.25, 0.25, 0.773], ["O", "2c", 0.25, 0.25, 0.5704], ["O", "2c", 0.25, 0.25, 0.9071], ["O", "4f", 0.75, 0.25, 0.2645]], "relaxed_in": "r²SCAN", "starting_structure": "a calculated one from the Materials Project"}, "ground_state": {"method": "r²SCAN", "program": "our DFT code", "energy_above_hull_meV_per_atom": 0, "magnetic_order_without_4f_moments": "none"}, "notes_on_the_results": {"notes": ["The perfect crystal gains by a distortion that a defect or a carrier set off in another calculation, so it is probably unstable at 0 K, and these numbers are for the undistorted form.", "The level (+1/0) isn't settled: at a charge of 0, the search for a trapped electron found only one that has at most a quarter of its orbital on any one atom, and whose depth this method can't give. Such a carrier can still be a small polaron that one atom shares with its neighbours. By r²SCAN or r²SCAN+rVV10, with the self-interaction taken out, most that we examined had over two thirds of their orbital on seven atoms. It isn't known whether the defect can turn negative.", "At a charge of +1, it has 5 O at 2.00 to 2.22 Å, where Na had 5 O at 2.28 to 2.64 Å.", "At a charge of −1 the extra electrons spread widely from each of the search's usual starting structures that settled in PBEsol, whose conduction band lies too low. So four distorted starting structures were relaxed again at a k-point where that band lies 0.55 eV higher. None gave a settled structure with those electrons localised in the gap. A DX centre isn't ruled out.", "These further numbers aren't settled. A state at a charge of 0 isn't counted, since a carrier might trap itself more deeply. If it is counted, then by r²SCAN's own states, at +1, 0 and −1, (+1/0) lies 0.08 eV inside the conduction band. A carrier in a wide orbital is counted from its band edge there, and moves with it from r²SCAN to HSE06. The energy of an electron in a wide orbital depends on the cell. At its one k-point, the perfect crystal's lowest empty level lies 0.19 eV above the conduction-band bottom. At a charge of 0 the search for a trapped electron found one that is bound by 0.33 eV, but only 21% of it lies on its leading atom. The distortion that traps the electron costs 0.57 eV, so that its light would peak at 3.38 eV.", "These numbers aren't settled, and are only for information. With the Fermi level at the valence-band top, the formation energy came out at 1.52 eV or less at a charge of 0. A bound isn't a run's energy, but that of the next charge with a weakly bound carrier added.", "O₂ is taken as no richer than at 1000 K and 1 bar, and all else is at 0 K. With the Fermi level less than 2.74 eV above the valence-band top its energy is below zero, so it would form until it had pushed the Fermi level back."], "on_the_method": {"known_error": "Twenty donors' levels were 0.15 eV from measured ones on average, but the seven deeper than 0.1 eV were 0.4 off and the worst 1.4; formation energies were 0.5 eV off for Schottky and Frenkel pairs, nearly all in halides, and a like calculation of neutral oxygen vacancies was 0.8 eV off."}}, "run_times": {"this_property": ["Our DFT code, r²SCAN single point (14 atoms, 50 k-points): 7 s on 4 vCPUs (AMD EPYC).", "Our DFT code, HSE06 single point with band energies (14 atoms, 36 k-points, bands at 1 k-point): 48 s on 16 vCPUs (AMD EPYC).", "Our DFT code, r²SCAN single point with band energies (14 atoms, 128 k-points, bands at 4 k-points): 8 s on 4 vCPUs (AMD EPYC).", "Our DFT code, r²SCAN DFPT Γ-point phonons, permittivity and Born charges with their ground state (14 atoms, 50 k-points, 144-point k-mesh for the field's response in a reduced basis, 288-point k-mesh for the sum of the electric susceptibility): 3.0 min on 16 vCPUs (AMD EPYC).", "pydefect, finite-size charge corrections, 13 runs: 3 to 6 s each on 4 vCPUs (AMD EPYC), summing to 42 s.", "Its runs, timed or not, include those on the perfect crystal, and any on an element, but not those behind its hull of competing phases."]}}